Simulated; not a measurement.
{"formula": "Ca2(Se2O5)(SeO3)", "space_group": "P-1", "property": "self-trapping of a carrier as a small polaron", "of": {"carrier": "electron"}, "method": {"name": "r²SCAN supercell at one k-point, searched from several distortions in PBEsol, with the carrier's self-interaction avoided by taking its energy from an orbital of the distorted, neutral cell and its forces from a run with a twentieth of it, and corrected for the cell's size", "program": "VASP 6.6.1, with our DFT code for the permittivities, and pydefect 0.10.1 for the correction", "known_error": "In 34 cases in oxides and halides, of which only three were free holes, it agreed with measurement on whether a carrier traps itself."}, "notes": ["The remaining notes are on the crystal's structure and ground state.", "The gap in r²SCAN is typically 20 to 30% too narrow, by our tests."], "values": {"trapping_energy_eV": null}, "structure": {"cell": {"a": 5.521, "b": 8.255, "c": 8.725, "alpha": 92.8, "beta": 95.91, "gamma": 97.33}, "sites": [["Ca", "2i", 0.2079, 0.3392, 0.0381], ["Ca", "2i", 0.258, 0.5442, 0.6525], ["Se", "2i", 0.225, 0.1774, 0.4207], ["Se", "2i", 0.2734, 0.9435, 0.8177], ["Se", "2i", 0.3242, 0.6899, 0.2396], ["O", "2i", 0.0054, 0.0222, 0.3112], ["O", "2i", 0.0484, 0.3147, 0.4782], ["O", "2i", 0.0484, 0.5733, 0.1788], ["O", "2i", 0.1819, 0.7547, 0.8702], ["O", "2i", 0.2486, 0.0731, 0.9628], ["O", "2i", 0.3674, 0.2668, 0.2798], ["O", "2i", 0.4114, 0.6267, 0.4159], ["O", "2i", 0.4903, 0.4178, 0.86]], "relaxed_in": "r²SCAN", "starting_structure": "a calculated one from the Materials Project"}, "ground_state": {"method": "r²SCAN", "program": "our DFT code", "energy_above_hull_meV_per_atom": 0, "magnetic_order": "none"}, "notes_on_the_results": {"notes": ["The supercell has 78 atoms, and its images lie 10.5 Å apart. In that cell, at one mean-value k-point, away from Γ, VASP relaxed four starting distortions with PBEsol, and then with r²SCAN the two lowest that stayed localised. In r²SCAN, at that k-point, the undistorted cell's lowest empty orbital is 59% on Se and 39% on O, counting only what lies within spheres about the atoms, which would miss much of it if it is s-like. The electron's level is the energy of the lowest empty orbital of the distorted, neutral cell.", "Self-trapping energy: not settled, since from one starting structure its level reached the other band edge, which a semilocal gap puts too near, and the method can't follow it there. Another starting structure left the electron on a single Se (one with 3 O neighbours), where it gains 1.56 eV over a free one at the conduction-band bottom, so by this method the trapping energy is at least that.", "In that state its level lies 3.25 eV below the conduction-band bottom. These numbers, and the structure below, are only for information and may be wrong.", "45% of its orbital is on one Se, with 40% in all on three O nearby. The Se's 3 bonds to O, of 1.65 to 1.87 Å, lengthen by between 0.03 and 0.71 Å. The Se moves 0.26 Å relative to those neighbours. A bond breaks between one O and one Se, which part from 1.87 to 2.58 Å.", "These energies already include pydefect's correction for the cell's small size, mostly for the ions' polarisation beyond it. It lowers the electron's energy by 0.34 eV and deepens its level by 0.67 eV, but those parts depend on the supercell. The correction uses a high-frequency permittivity of 2.9 to 3.6 by axis, and a static permittivity of 6.0 to 11.7 by axis."]}, "run_times": {"this_property": ["Our DFT code, r²SCAN single point (26 atoms, 24 k-points): 18 s on 4 vCPUs (AMD EPYC).", "Our DFT code, r²SCAN DFPT Γ-point phonons, permittivity and Born charges with their ground state (26 atoms, 24 k-points, further k-points of its own for the field's response): 90 s on 16 vCPUs (AMD EPYC).", "pydefect, finite-size charge corrections, 6 runs: 3 to 6 s each on 4 vCPUs (AMD EPYC), summing to 26 s."]}}